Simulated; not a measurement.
{"formula": "MgHgSe2", "space_group": "Pna2_1", "property": "effective masses", "method": {"name": "r²SCAN+rVV10 without spin–orbit coupling or phonons, as the bare bands' conductivity masses, averaged over each edge's carriers at 300 K", "program": "The DFT code and BoltzTraP2 26.3.1", "known_error": "In our tests against HSE06 with spin–orbit coupling, r²SCAN's mean masses were 8% off for the electrons of 12 semiconductors and 13% off for the holes of nine, which were mostly too light."}, "notes": ["A carrier's mass is the harmonic mean over directions.", "The distance to the next band is the least at one k-point, among the states within 0.1 eV of the edge.", "Spin–orbit coupling on its heavy atoms can change the masses markedly.", "The remaining notes are on the crystal's structure and ground state.", "The gap in r²SCAN+rVV10 is typically 20 to 30% too narrow, by our tests."], "structure": {"cell": {"a": 7.405, "b": 8.5, "c": 6.979}, "sites": [["Mg", "4a", 0.084, 0.1243, 0], ["Hg", "4a", 0.0863, 0.6238, 0.0024], ["Se", "4a", 0.0766, 0.119, 0.3673], ["Se", "4a", 0.0884, 0.6323, 0.3841]], "relaxed_in": "r²SCAN+rVV10", "starting_structure": "a calculated one from the Alexandria database"}, "values": {"electron_mass_mₑ": 0.15, "electron_masses_by_direction_mₑ": {"along c": 0.14, "along b": 0.15, "along a": 0.17}, "electron_density_of_states_mass_mₑ": 0.15, "effective_density_of_conduction_states_at_300_K_per_cm3": 1.4e+18, "conduction_bottom_at": "Γ", "distance_to_the_next_conduction_band_eV": 1.04, "hole_mass_mₑ": 1.4, "hole_masses_by_direction_mₑ": {"along b": 1.1, "along a": 1.4, "along c": 1.7}, "hole_density_of_states_mass_mₑ": 1.7, "effective_density_of_valence_states_at_300_K_per_cm3": 5.8e+19, "valence_top_at": "Γ", "distance_to_the_next_valence_band_eV": 0.0}, "ground_state": {"method": "r²SCAN+rVV10", "program": "dft", "energy_above_hull_meV_per_atom": 37, "magnetic_order": "none"}, "run_times": {"this_property": ["r²SCAN+rVV10 single point with band energies, 6 runs (16 atoms, 24 k-points): from 13 s (bands at 30 k-points) to 58 s (bands at 320 k-points) on 16 vCPUs (AMD EPYC), summing to 4.0 min.", "r²SCAN+rVV10 single point with band energies (16 atoms, 24 k-points, bands at 1 k-point): 13 s on 4 vCPUs (AMD EPYC).", "BoltzTraP2, band interpolation and Boltzmann transport (16 atoms, 5 bands, 491 irreducible k-points): 10 s on 4 vCPUs (AMD EPYC).", "Together these used 65 vCPU-minutes."]}}